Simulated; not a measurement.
{"formula": "InAl3Sb4", "space_group": "P-43m", "property": "core-level shift in X-ray photoemission", "of": {"line": "In 3d", "reference": "indium, in space group 139"}, "method": {"name": "r²SCAN without spin–orbit coupling, with a core electron taken out of one atom in a supercell of 32 atoms, and the valence electrons relaxed (ΔSCF). Our own script subtracts the reference crystal's result", "program": "VASP 6.6.1, with our DFT code and pydefect 0.10.1 for a charged supercell's images", "known_error": "In our tests on 31 lines of mostly covalent crystals with a gap and no oxygen or halogen, it missed the measured shifts by 0.3 eV on average, usually too high, and by about 0.9 in diamond, AlN and ZnS, while in ionic oxides most shifts were about 1 eV too high."}, "notes": ["The hole leaves the supercell charged. The screening part includes a correction of +0.19 eV for its periodic images, with the electrons' permittivity of 11.0 that our DFT code gives in r²SCAN.", "Counted from the valence band's top, as the known error's measurements of such crystals are too, a shift tells as much of that top as of the atom's charge. Counted from the Fermi level, as most spectra are, the line would lie higher by up to that top's real distance from the conduction band. The top is r²SCAN's, whose error differs between kinds of state, so a small shift between two crystals with unlike tops may be the functional's.", "If the valence band's top is mainly of the p states of Sb, spin–orbit coupling would raise it, and the shift with it, by tenths of an eV.", "A positive shift is a higher binding energy than the reference's. The initial-state part is from the level's depth in the ground state, and the screening part is positive where the hole is screened less well than in the reference. Satellites, vibrations and surfaces are left out.", "The level's depth is from the crystal's own cell, and the screening part from two runs of the supercell with the same settings, with the hole and without. There the hole's atom is a species of its own, and the others may have softer PAW files.", "The reference was calculated at its measured structure.", "The remaining notes are on the crystal's structure and ground state.", "Without spin–orbit coupling, a narrow gap in r²SCAN+rVV10 of a compound of Sb, Te, Hg or Tl can be too wide as well as too narrow.", "With spin–orbit coupling a gap in r²SCAN+rVV10 is usually too narrow, so it needn't be nearer the real one than the gap without."], "values": {"binding_energy_from_the_valence_band_top_eV": 443.92, "binding_energy_shift_eV": 0.02, "initial_state_part_eV": -0.41, "screening_part_eV": 0.43, "counted_from": "the valence band's top", "reference_counted_from": "the Fermi level"}, "structure": {"cell": {"a": 6.245}, "sites": [["In", "1a", 0, 0, 0], ["Al", "3c", 0, 0.5, 0.5], ["Sb", "4e", 0.2582, 0.2582, 0.2582]], "relaxed_in": "r²SCAN+rVV10", "starting_structure": "an ordered model of a disordered alloy, made by putting other elements into a structure from the Materials Project or the Crystallography Open Database and relaxing it with the learned potential PET-OMat"}, "ground_state": {"method": "r²SCAN+rVV10", "program": "our DFT code", "energy_above_hull_meV_per_atom": 6, "magnetic_order": "none"}, "run_times": {"this_property": ["Our DFT code, r²SCAN DFPT permittivity and Born charges with their ground state (8 atoms, 5×5×5 k-mesh, 7×7×7 k-mesh for the density and further k-points of its own for the field's response): 26 s on 16 vCPUs (AMD EPYC).", "pydefect, image-charge correction: 2 s on 4 vCPUs (Intel Xeon).", "Its runs, timed or not, include those on its reference."]}}